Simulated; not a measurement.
{"material": "amorphous SiO₂/largely crystalline HfO₂ with an oxide layer of 75% Be and 25% Tb", "family": "dipole layers between amorphous silica and largely crystalline hafnia", "design": {"dopant": "Be", "codopant": "Tb", "share": 25}, "added_cations_1e14_per_cm2": {"Be": 5.44, "Tb": 1.81}, "method": "Learned potentials made this structure. NEP89 quenched the two films, and PET-MAD relaxed them, and then, with every mass set to 25 u, melted the middle of the stack at 5000 K, held it at 3200 K for 4.5 ps, cooled it to 1400 K in 9 ps and then to 100 K, and relaxed it. r²SCAN in our DFT code at 500 eV (PAW, Γ point, dipole correction) then relaxed it for up to 12 steps, towards 0.12 eV/Å. Atoms tagged 0 stayed where the potentials put them, and those tagged 2 moved as one body. The undoped stacks' and crystalline oxides' values were calculated beforehand in our DFT code, with the same PAW files. A threshold shift is the vacuum step of a blank, which is the same stack with a layer of HfO₂, less this stack's. The learned potential is poor for open 4f shells, so it melted Y in place of Tb, and only the DFT relaxation tells the two apart. There Tb is trivalent, with its 4f electrons held in the core, so their levels are left out of the gap.", "check_against_measurements": "This method missed its check: for six elements, differences between mean shifts were 0.32 V off, where 0.25 was allowed and predicting no change gives 0.44. That supports a large change's direction, and not its size. The other quantities are unchecked. No measured shift was compared for Be. No measured shift was compared for Tb.", "limits": "There is no silicon channel, gate metal or fixed charge, and the layer was put at the interface by hand. The potentials have no explicit long-range electrostatics. PET-MAD's energies favour large dipoles more than r²SCAN's do, so it probably exaggerates differences between layers. The slab's free faces can set its gap. The melt's height is fixed by an assumed volume for each oxide, which the added thickness mostly repeats.", "note": "This is one small glass. Its step scatters from glass to glass by 0.6 to 1.2 V, depending on the layer, so only the mean of many is a prediction. A state's shares are as our DFT code divides it among the atoms, and another division would give other shares.", "caution": "Some of these results are doubtful; see the notes after them.", "zero_of_the_shifts": "The blank only adds HfO₂ to HfO₂, which should shift nothing, yet its vacuum step lies 0.26 ± 0.05 V from that of the stack with no layer, for an unknown cause. So the zero of these shifts is unsure by about that much, and those from the blank were mostly more negative than the measured ones. This layer's mean shift is negative from the blank and positive from the stack with no layer, so the calculation doesn't show which way it moves a threshold.", "threshold_shift_of_all_cells_V": {"mean": -0.131, "standard_error": 0.073, "cells": 128, "mean_from_the_stack_with_no_layer": 0.133}, "r2SCAN": {"vacuum_step_hafnia_less_silica_eV": -0.365, "slab_gap_eV": 2.832, "highest_filled_state_shares": {"O": 0.94, "Si": 0.0, "Hf": 0.03, "Be": 0.02, "Tb": 0.0}, "lowest_empty_state_shares": {"O": 0.46, "Si": 0.54, "Hf": 0.0, "Be": 0.0, "Tb": 0.0}, "threshold_shift_V": -0.383, "largest_force_left_eV_per_angstrom": 0.092, "dopants": {"Be": {"effective_coordination_number": 3.26, "oxygen_bond_angstrom": 1.603, "share_of_its_oxygens_on_Si": 0.44, "share_of_its_oxygens_on_Hf": 0.62}, "Tb": {"effective_coordination_number": 5.24, "oxygen_bond_angstrom": 2.264, "share_of_its_oxygens_on_Si": 0.3, "share_of_its_oxygens_on_Hf": 0.6}}, "Si_O_Si_bridges": 43, "oxygens_on_one_Si": 9, "O_O_bonds": 0}, "structure_from_the_learned_potentials": {"cell_angstrom": [10.5, 10.5, 28.0], "elements": "O Si Si O Si Si O O O O O O O O Si Si O Si O O Si O Si O O O O O O O O O Si Si Si Si O Si O O O O O O O O O Si Si Si O O Si O Si Si Si O O Si O Si O O O O O O O O Si O O O O Hf O Hf Hf O O Hf O O Hf O O O O O O O O O Hf O O O O Hf Hf O Hf Hf Hf O O Hf O Hf O O Hf Hf Hf O Hf O Hf Hf O Hf O O O O O O O O O O O O Hf O O Hf O O Hf Hf O O Be Tb O Be Be O Be Be O O O O Be O O Tb O", "tags": "00111101010010011110101010000111100000111001111110000100010111100000100121211221211121122222111212121221122221222221121211111112212111122221121211111111111111111", "positions_angstrom": [[3.792, 8.636, 7.706], [7.759, 6.128, 5.973], [9.423, 0.981, 9.249], [6.894, 0.563, 13.064], [10.49, 8.686, 8.933], [2.022, 9.608, 11.045], [2.529, 9.743, 5.777], [3.887, 5.232, 9.845], [0.84, 8.974, 7.58], [9.656, 7.335, 9.036], [9.82, 1.981, 8.109], [0.315, 0.647, 6.089], [0.945, 8.733, 10.203], [5.934, 2.507, 5.683], [5.158, 8.145, 8.447], [3.283, 1.564, 14.553], [8.192, 3.683, 12.01], [3.192, 1.132, 9.149], [3.144, 1.773, 12.941], [5.305, 6.587, 8.065], [0.117, 1.46, 12.06], [7.894, 6.068, 7.584], [4.578, 5.197, 11.311], [7.062, 10.428, 5.637], [6.816, 2.848, 9.784], [6.581, 5.103, 5.525], [7.075, 1.338, 7.835], [5.059, 8.904, 5.4], [7.426, 7.683, 5.564], [4.974, 8.232, 10.033], [2.955, 8.612, 11.884], [4.224, 2.68, 15.179], [7.449, 4.094, 10.629], [0.003, 4.905, 6.112], [1.467, 10.311, 6.862], [2.9, 5.617, 5.906], [6.392, 8.9, 7.705], [5.436, 4.038, 5.99], [3.604, 4.125, 12.059], [4.524, 6.613, 12.102], [6.316, 0.38, 10.305], [0.161, 3.307, 5.959], [8.515, 2.015, 5.786], [6.143, 4.975, 10.975], [1.13, 0.195, 11.819], [9.627, 1.522, 10.68], [2.945, 2.345, 10.213], [7.91, 4.082, 13.586], [6.128, 1.481, 9.174], [7.073, 1.446, 6.216], [10.377, 5.223, 7.711], [4.625, 1.343, 8.414], [3.629, 8.592, 6.07], [8.578, 4.934, 9.762], [6.535, 8.962, 6.066], [9.963, 1.967, 6.489], [4.356, 5.309, 8.33], [1.049, 2.813, 11.942], [9.2, 5.596, 5.391], [2.685, 2.801, 11.783], [3.083, 10.309, 10.049], [4.506, 8.171, 11.599], [9.377, 9.936, 8.97], [1.372, 5.433, 5.438], [4.016, 4.548, 5.319], [2.956, 5.472, 7.532], [5.168, 4.098, 7.606], [2.117, 0.875, 7.935], [9.664, 1.217, 13.261], [3.246, 7.139, 5.498], [9.157, 5.873, 8.564], [1.947, 1.397, 15.55], [4.285, 7.462, 22.681], [2.644, 3.762, 17.237], [0.787, 10.276, 22.636], [6.127, 0.204, 18.509], [4.306, 9.188, 19.008], [0.787, 3.656, 21.146], [4.287, 8.908, 21.159], [6.171, 1.613, 16.906], [6.039, 5.071, 20.665], [2.352, 5.362, 18.461], [8.104, 6.403, 18.299], [4.668, 7.894, 15.261], [4.286, 3.656, 21.148], [9.36, 3.549, 17.063], [1.007, 1.217, 18.528], [6.039, 10.321, 20.675], [0.786, 5.022, 22.621], [7.784, 10.276, 22.636], [7.789, 5.023, 22.621], [2.537, 5.07, 20.665], [7.664, 4.002, 19.095], [7.67, 9.165, 19.046], [2.585, 0.012, 18.648], [7.784, 2.218, 22.677], [9.452, 9.077, 17.069], [7.784, 7.463, 22.68], [7.655, 7.352, 15.292], [6.036, 6.318, 22.251], [7.657, 8.056, 17.302], [4.285, 2.216, 22.679], [0.787, 8.91, 21.162], [0.844, 2.772, 16.787], [8.106, 1.985, 16.442], [2.537, 2.542, 20.864], [9.537, 7.795, 20.87], [7.786, 8.909, 21.16], [9.535, 10.322, 20.68], [6.023, 5.316, 18.604], [6.036, 7.795, 20.868], [2.536, 10.322, 20.677], [9.536, 6.317, 22.251], [9.535, 1.075, 22.26], [2.536, 6.318, 22.251], [0.849, 9.114, 18.94], [9.456, 4.921, 18.574], [0.786, 2.218, 22.676], [9.78, 0.046, 18.538], [6.036, 1.071, 22.258], [9.98, 1.08, 16.626], [0.827, 7.939, 16.836], [3.72, 0.005, 14.737], [4.184, 1.202, 18.361], [0.758, 3.906, 18.981], [10.317, 6.643, 15.553], [8.035, 1.094, 18.419], [9.536, 2.543, 20.866], [4.29, 10.274, 22.633], [5.834, 4.402, 16.785], [4.288, 5.022, 22.622], [5.947, 6.899, 17.283], [0.495, 6.346, 18.25], [0.688, 9.48, 15.37], [4.188, 7.952, 17.282], [9.537, 5.07, 20.664], [6.035, 2.543, 20.865], [7.785, 3.657, 21.147], [2.537, 7.796, 20.869], [4.539, 3.864, 19.029], [4.547, 2.894, 17.162], [2.536, 1.073, 22.259], [6.055, 9.425, 16.964], [0.786, 7.462, 22.68], [8.181, 1.08, 13.794], [5.814, 9.78, 14.627], [2.529, 6.8, 16.858], [9.768, 10.23, 15.702], [6.312, 10.458, 11.815], [4.11, 6.389, 18.748], [8.905, 6.593, 14.892], [2.1, 10.203, 15.551], [7.961, 2.738, 14.52], [6.508, 4.82, 13.664], [2.6, 9.415, 16.927], [8.199, 0.218, 15.242], [10.434, 5.135, 14.984], [0.77, 3.964, 15.281], [5.522, 9.139, 12.38], [5.755, 6.033, 15.173], [9.044, 5.173, 14.155]]}, "structure_after_r2SCAN": {"cell_angstrom": [10.5, 10.5, 28.0], "elements": "O Si Si O Si Si O O O O O O O O Si Si O Si O O Si O Si O O O O O O O O O Si Si Si Si O Si O O O O O O O O O Si Si Si O O Si O Si Si Si O O Si O Si O O O O O O O O Si O O O O Hf O Hf Hf O O Hf O O Hf O O O O O O O O O Hf O O O O Hf Hf O Hf Hf Hf O O Hf O Hf O O Hf Hf Hf O Hf O Hf Hf O Hf O O O O O O O O O O O O Hf O O Hf O O Hf Hf O O Be Tb O Be Be O Be Be O O O O Be O O Tb O", "tags": "00111101010010011110101010000111100000111001111110000100010111100000100121211221211121122222111212121221122221222221121211111112212111122221121211111111111111111", "positions_angstrom": [[3.792, 8.636, 7.706], [7.759, 6.128, 5.973], [9.474, 1.002, 9.286], [7.046, 0.582, 12.947], [10.53, 8.676, 8.96], [2.083, 9.6, 11.044], [2.529, 9.743, 5.777], [3.906, 5.251, 9.849], [0.84, 8.974, 7.58], [9.667, 7.337, 9.037], [9.82, 1.981, 8.109], [0.315, 0.647, 6.089], [1.025, 8.694, 10.203], [5.934, 2.507, 5.683], [5.158, 8.145, 8.447], [3.452, 1.572, 14.442], [8.262, 3.658, 11.943], [3.196, 1.135, 9.14], [3.299, 1.728, 12.822], [5.305, 6.587, 8.065], [0.224, 1.486, 12.066], [7.894, 6.068, 7.584], [4.644, 5.209, 11.296], [7.062, 10.428, 5.637], [6.83, 2.831, 9.776], [6.581, 5.103, 5.525], [7.075, 1.338, 7.835], [5.059, 8.904, 5.4], [7.426, 7.683, 5.564], [4.989, 8.229, 10.027], [3.037, 8.637, 11.9], [4.383, 2.709, 15.038], [7.482, 4.081, 10.596], [0.003, 4.905, 6.112], [1.467, 10.311, 6.862], [2.9, 5.617, 5.906], [6.392, 8.9, 7.705], [5.436, 4.038, 5.99], [3.694, 4.122, 12.041], [4.602, 6.619, 12.098], [6.349, 0.348, 10.26], [0.161, 3.307, 5.959], [8.515, 2.015, 5.786], [6.193, 4.998, 10.893], [1.196, 0.198, 11.796], [9.761, 1.588, 10.679], [2.955, 2.372, 10.166], [7.986, 4.092, 13.508], [6.134, 1.471, 9.163], [7.073, 1.446, 6.216], [10.377, 5.223, 7.711], [4.625, 1.343, 8.414], [3.629, 8.592, 6.07], [8.609, 4.912, 9.737], [6.535, 8.962, 6.066], [9.963, 1.967, 6.489], [4.356, 5.309, 8.33], [1.154, 2.836, 11.977], [9.2, 5.596, 5.391], [2.774, 2.808, 11.75], [3.122, 10.311, 10.034], [4.579, 8.178, 11.607], [9.451, 9.951, 9.049], [1.372, 5.433, 5.438], [4.016, 4.548, 5.319], [2.956, 5.472, 7.532], [5.168, 4.098, 7.606], [2.117, 0.875, 7.935], [9.782, 1.236, 13.264], [3.246, 7.139, 5.498], [9.157, 5.873, 8.564], [2.106, 1.425, 15.418], [4.452, 7.53, 22.532], [2.802, 3.806, 17.084], [0.954, 10.344, 22.487], [6.271, 0.26, 18.381], [4.466, 9.259, 18.866], [0.954, 3.724, 20.997], [4.454, 8.976, 21.01], [6.327, 1.674, 16.798], [6.206, 5.139, 20.516], [2.516, 5.408, 18.312], [8.285, 6.454, 18.112], [4.803, 7.951, 15.146], [4.453, 3.723, 20.999], [9.531, 3.594, 16.918], [1.169, 1.278, 18.39], [6.206, 10.389, 20.526], [0.953, 5.089, 22.472], [7.951, 10.343, 22.486], [7.956, 5.09, 22.472], [2.704, 5.138, 20.516], [7.828, 4.059, 18.939], [7.823, 9.206, 18.9], [2.744, 0.078, 18.507], [7.951, 2.286, 22.528], [9.627, 9.117, 16.933], [7.951, 7.53, 22.531], [7.792, 7.425, 15.132], [6.203, 6.385, 22.102], [7.819, 8.126, 17.166], [4.452, 2.284, 22.53], [0.954, 8.977, 21.012], [1.006, 2.832, 16.626], [8.27, 2.023, 16.356], [2.704, 2.609, 20.715], [9.704, 7.863, 20.72], [7.953, 8.976, 21.011], [9.702, 10.389, 20.53], [6.197, 5.375, 18.462], [6.203, 7.862, 20.719], [2.703, 10.39, 20.528], [9.703, 6.384, 22.102], [9.702, 1.142, 22.111], [2.703, 6.385, 22.102], [1.014, 9.177, 18.801], [9.624, 4.976, 18.428], [0.953, 2.286, 22.527], [9.962, 0.096, 18.401], [6.203, 1.138, 22.109], [10.149, 1.118, 16.483], [0.99, 7.974, 16.674], [3.897, 0.027, 14.643], [4.334, 1.268, 18.222], [0.926, 3.971, 18.827], [10.451, 6.676, 15.39], [8.203, 1.127, 18.292], [9.702, 2.61, 20.717], [4.457, 10.342, 22.484], [5.994, 4.467, 16.642], [4.454, 5.089, 22.472], [6.112, 6.974, 17.169], [0.652, 6.4, 18.091], [0.84, 9.522, 15.208], [4.337, 8.002, 17.164], [9.704, 5.138, 20.515], [6.202, 2.61, 20.716], [7.952, 3.725, 20.998], [2.704, 7.864, 20.72], [4.7, 3.931, 18.876], [4.71, 2.954, 17.028], [2.703, 1.14, 22.11], [6.204, 9.476, 16.846], [0.953, 7.53, 22.531], [8.288, 1.104, 13.735], [6.012, 9.809, 14.56], [2.685, 6.84, 16.713], [9.922, 10.263, 15.58], [6.412, 10.439, 11.758], [4.267, 6.448, 18.603], [9.033, 6.636, 14.754], [2.243, 10.239, 15.427], [8.041, 2.752, 14.431], [6.583, 4.825, 13.526], [2.744, 9.46, 16.792], [8.312, 0.236, 15.168], [10.546, 5.162, 14.847], [0.927, 4.016, 15.114], [5.646, 9.126, 12.334], [5.904, 6.103, 15.054], [9.122, 5.186, 14.06]]}, "notes_on_the_results": {"known_limit": "Where our DFT code holds a lanthanide's 4f shell in the core, it uses pslibrary's PAW files with an added f projector. That projector was set by agreement with VASP, so a repeat in VASP isn't wholly independent. "}, "run_times": ["melt and quench of 2 cells with the learned potential PET-MAD, 64 runs (161 atoms): 2,638 to 6,477 s each on 4 vCPUs (AMD EPYC, Intel Xeon).", "r²SCAN relaxation in our DFT code, 128 runs (161 atoms): 132 to 972 s each on 16 vCPUs (AMD EPYC, Intel Xeon).", "HSE06 single point in our DFT code, 4 runs (161 atoms): 801 to 875 s each on 16 vCPUs (AMD EPYC, Intel Xeon)."]}